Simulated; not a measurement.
{"formula": "MoRh", "space_group": "Pmma", "property": "Raman spectrum", "method": {"name": "harmonic modes at Γ, from force constants by perturbation theory in r²SCAN", "program": "The DFT code, with our own scripts for the modes and their symmetries", "known_error": "In our tests on 8 metals, half of 23 measured Raman lines were met within 2.1%, but three were 13 to 15% off."}, "notes": ["The lines' areas aren't calculated.", "The k-points can move a metal's low modes far: in our tests a denser mesh raised one by half in one metal, and made a large imaginary one real in another."], "caution": "Some of these results are doubtful; see the notes after them.", "values": {"lines_allowed_by_symmetry": 6, "strongest_line_cm-1": null, "strongest_line_percent_of_area": null, "strongest_line_efficiency_1e-9_per_cm_per_sr": null, "total_efficiency_1e-9_per_cm_per_sr": null, "lines": [{"frequency_cm-1": 44, "symmetry": "B2g", "kinetic_energy_and_motion": "Mo 88%"}, {"frequency_cm-1": 123, "symmetry": "B3g", "kinetic_energy_and_motion": "Mo 89%"}, {"frequency_cm-1": 143, "symmetry": "B3g", "kinetic_energy_and_motion": "Rh 89%"}, {"frequency_cm-1": 190, "symmetry": "Ag", "kinetic_energy_and_motion": "Rh 59%, Mo 41%"}, {"frequency_cm-1": 214, "symmetry": "B2g", "kinetic_energy_and_motion": "Rh 88%"}, {"frequency_cm-1": 218, "symmetry": "Ag", "kinetic_energy_and_motion": "Mo 59%, Rh 41%"}], "optical_modes_by_where_symmetry_allows_them": {"Raman": "2Ag + 2B2g + 2B3g", "infrared": "B1u + B2u + B3u"}}, "structure": {"cell": {"a": 4.406, "b": 2.734, "c": 4.807}, "sites": [["Mo", "2e", 0.25, 0, 0.1709], ["Rh", "2f", 0.25, 0.5, 0.6738]], "relaxed_in": "r²SCAN", "starting_structure": "a calculated one from the Materials Project"}, "ground_state": {"method": "r²SCAN", "program": "dft", "energy_above_hull_meV_per_atom": 0, "magnetic_order": "none"}, "notes_on_the_results": {"notes": ["In r²SCAN the crystal has no gap, so any laser would be in resonance.", "A separate calculation of its harmonic spectrum, by frozen waves, found no imaginary mode at its own wavevectors."]}, "run_times": {"this_property": ["r²SCAN DFPT Γ-point phonons with their ground state (4 atoms, 3,400 k-points): 4.0 min on 16 vCPUs (AMD EPYC)."]}}